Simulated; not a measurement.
{"formula": "ScOF", "space_group": "Pnma", "property": "orbital make-up of the electronic states", "method": {"name": "r²SCAN, with Löwdin's projections of the states", "program": "our DFT code", "known_error": "In our tests on 61 crystals, our DFT code and VASP agreed within 0.05 eV on a centre and 1 point on a share nine times in ten, but another choice of orbitals often changes a share by 10 to 60% of itself, and typically moves a centre by 0.1 eV, or by 0.3 for an early metal's d and 0.7 for a metal's p."}, "notes": ["Our DFT code projects the states on free atoms' orbitals, made orthogonal by Löwdin's method, and our own script averages over energy, so counts and shares are approximate.", "A shell's centre is the mean energy of the middle 80% of its filled states, over all its element's atoms, and its marks are the means around their 10% and 90% points. Its count includes its share of the bonds, so a formally empty shell has one too.", "What a shell has below the lowest energy that is counted, as in the 2s bands of N, O and F, is left out, so its count can be short.", "Energies are from the valence-band top, and states are counted down to −12 eV. A shell may have gaps between its marks, so its centre is a mean and needn't be a level. Weight in a distant band can pull a mark far out, and the centre too.", "The shares of the highest filled and the lowest empty state are means over any states that are degenerate with them. Those within 0.3 eV can differ, since a flatter band nearby can outweigh that state.", "The rest of the states lies in shells that aren't named, such as most elements' outer s, or in no orbital, as between the atoms. Most metals' empty p shells aren't projected on, so their neighbours' counts and shares take in part of that weight.", "The d shell of Sc is wide enough to take in part of the neighbours' states, so its weight in the filled states can be too high.", "The remaining notes are on the crystal's structure and ground state.", "The gap in r²SCAN is typically 20 to 30% too narrow, by our tests."], "caution": "The crystal's structure or ground state is in some doubt; see the notes after the results.", "structure": {"cell": {"a": 7.25, "b": 3.412, "c": 5.394}, "sites": [["Sc", "4c", 0.1608, 0.25, 0.1336], ["O", "4c", 0.3718, 0.25, 0.4033], ["F", "4c", 0.3889, 0.25, 0.8814]], "relaxed_in": "r²SCAN", "starting_structure": "a calculated one from the Open Quantum Materials Database"}, "values": {"filled_shells": {"Sc 3d": {"electrons_per_atom": 1.1, "centre_eV": -2.2, "lower_mark_eV": -4.1, "upper_mark_eV": -0.5}, "O 2p": {"electrons_per_atom": 5.0, "centre_eV": -1.03, "lower_mark_eV": -3.0, "upper_mark_eV": -0.3}, "F 2p": {"electrons_per_atom": 5.6, "centre_eV": -3.33, "lower_mark_eV": -4.1, "upper_mark_eV": -1.3}}, "shares_within_0.3_eV_of_the_valence_band_top_percent": {"O 2p": 79, "F 2p": 12, "Sc 3d": 6, "the rest": 2}, "shares_within_0.3_eV_of_the_conduction_band_bottom_percent": {"Sc 3d": 91, "O 2p": 4, "F 2p": 3, "the rest": 2}, "shares_of_the_highest_filled_state_percent": {"O 2p": 79, "F 2p": 14, "Sc 3d": 5, "the rest": 2}, "shares_of_the_lowest_empty_state_percent": {"Sc 3d": 89, "F 2p": 5, "O 2p": 5, "the rest": 1}}, "ground_state": {"method": "r²SCAN", "program": "our DFT code", "energy_above_hull_meV_per_atom": 38, "magnetic_order": "none"}, "notes_on_the_results": {"notes": ["The remaining notes are on the crystal's structure and ground state.", "The crystal lies 38 meV per atom above another structure of this formula, one from the Materials Project in space group P2_1/c."]}, "run_times": {"this_property": ["Our DFT code, r²SCAN single point with density of states (12 atoms, 160 k-points, 1,408-point k-mesh for the density of states): 10 s on 16 vCPUs (AMD EPYC)."]}}